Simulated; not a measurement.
{"formula": "Mg2CoGa3", "space_group": "Cmcm", "property": "electric field gradients and quadrupole couplings", "method": {"name": "r²SCAN", "program": "dft", "known_error": "In our tests on 74 crystals, none a known magnet or with a U, 83 quadrupole couplings lay typically 10% from the measured ones, but small ones can be far off, and in four salts with nearly degenerate d orbitals Fe's Mössbauer splittings were mostly 1.6 to 3 times too large."}, "notes": ["The gradients are for atoms at rest. Vzz is the tensor's principal value of largest size. A coupling is the size of eQVzz/h, for the isotope's tabulated quadrupole moment Q (Stone, IAEA, INDC(NDS)-0833, 2021). A site's number counts its element's sites in the structure's order.", "The remaining notes are on the crystal's structure and ground state.", "r²SCAN puts the magnetic metals Cr, Fe and Co too low in energy beside many of their compounds, so one that has been made can seem unstable, most of all where that element is among its competing phases."], "caution": "Some of these results are doubtful; see the notes after them.", "values": {"sites": {"Mg": {"Vzz_1e21_V_per_m2": -0.29, "asymmetry": 0.19, "isotope": "25Mg", "quadrupole_coupling_size_MHz": 1.4, "highest_NQR_line_MHz": 0.415}, "Co": {"Vzz_1e21_V_per_m2": 0.75, "asymmetry": 0.64, "isotope": "59Co", "quadrupole_coupling_size_MHz": 7.57, "highest_NQR_line_MHz": 1.55}, "Ga1": {"Vzz_1e21_V_per_m2": -8.11, "asymmetry": 0.44, "isotope": "69Ga", "quadrupole_coupling_size_MHz": 33.5, "highest_NQR_line_MHz": 17.3}, "Ga2": {"Vzz_1e21_V_per_m2": -7.79, "asymmetry": 0.05, "Vzz_axis": "at 13° to its shortest bond (to Co)", "isotope": "69Ga", "quadrupole_coupling_size_MHz": 32.2, "highest_NQR_line_MHz": 16.1}}}, "structure": {"cell": {"a": 5.258, "b": 8.531, "c": 8.369}, "sites": [["Mg", "8f", 0, 0.3281, 0.0656], ["Co", "4c", 0, 0.839, 0.25], ["Ga", "4a", 0, 0, 0], ["Ga", "8g", 0.2393, 0.5916, 0.25]], "relaxed_in": "r²SCAN", "starting_structure": "a calculated one, made by putting other elements into a structure from the Materials Project or the Crystallography Open Database and relaxing it with the learned potential PET-OMat"}, "ground_state": {"method": "r²SCAN", "program": "dft", "energy_above_hull_meV_per_atom": 27, "magnetic_order": "antiferromagnetic", "kind_of_order_is_decided_in_this_method": false}, "notes_on_the_results": {"notes": ["By Löwdin's projections, Ga1's p orbital along the axis of Vzz holds 1.08 electrons, and the two across it 0.86 each on average; Ga2's p orbital along the axis of Vzz holds 1.06 electrons, and the two across it 0.87 each on average. These counts move charge from anions to cations, so they compare only between sites with like neighbours, and to about 0.03 electron. In our tests such counts followed large changes of a gradient, but not always those of about 10%.", "At Mg and Co, a coarser mesh of k-points may change the gradient by up to a quarter, or by 0.04 × 10²¹ V/m² where it is small.", "The gradients are those of the magnetic state, whose order, uneven filling of the orbitals or slight distortion can give a site a gradient or an asymmetry that the structure's symmetry forbids. Where it makes a site's atoms differ, the largest is given. Vzz runs from −8.11 to −7.84 at Ga1 and from −0.29 to −0.27 at Mg. An NQR line leaves out the hyperfine field of that order, which would split it.", "The remaining notes are on the crystal's structure and ground state.", "The magnetic order is undecided, since the lowest states are too close to rank with confidence. DFT often gives a metal weak moments that the real one lacks, so this one's may not be real."]}, "run_times": {"this_property": ["r²SCAN single point with electric field gradients, 2 runs (24 atoms, spin-polarised): 3.6 min (240 k-points) and 4.2 min (512 k-points) on 16 vCPUs (AMD EPYC).", "r²SCAN single point (24 atoms, 240 k-points, spin-polarised): 3.8 min on 16 vCPUs (AMD EPYC).", "Together these used 3.1 vCPU-hours."]}}